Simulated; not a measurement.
{"formula": "Na3LiSn2O6", "space_group": "C2/m", "property": "electric field gradients and quadrupole couplings", "method": {"name": "r²SCAN", "program": "dft", "known_error": "In our tests on 74 crystals, 83 quadrupole couplings of various elements lay typically 10% from the measured ones, and within 25% four times in five, though small ones can be far off."}, "notes": ["The gradients are for atoms at rest. Vzz is the tensor's principal value of largest size. A coupling is the size of eQVzz/h, for the isotope's tabulated quadrupole moment Q (Stone, IAEA, INDC(NDS)-0833, 2021). A site's number counts its element's sites in the structure's order.", "Spin–orbit coupling is left out, which can move the gradients at and beside Sn. In our tests it moved some heavy elements' by next to nothing, and Bi's in Bi₂Se₃ by over half.", "The remaining notes are on the crystal's structure and ground state.", "The gap in r²SCAN is typically 20 to 30% too narrow, by our tests."], "values": {"sites": {"Na1": {"Vzz_1e21_V_per_m2": -1.31, "asymmetry": 0.08, "Vzz_axis": "at 18° to its shortest bond (to O)", "isotope": "23Na", "quadrupole_coupling_size_MHz": 3.3, "highest_NQR_line_MHz": 1.65}, "Na2": {"Vzz_1e21_V_per_m2": -0.94, "asymmetry": 0.42, "Vzz_axis": "at 43° to its shortest bond (to O)", "isotope": "23Na", "quadrupole_coupling_size_MHz": 2.36, "highest_NQR_line_MHz": 1.21}, "Li": {"Vzz_1e21_V_per_m2": 0.026, "asymmetry": 0.24, "isotope": "7Li", "quadrupole_coupling_size_MHz": 0.025, "highest_NQR_line_MHz": 0.013}, "Sn": {"Vzz_1e21_V_per_m2": 3.66, "asymmetry": 0.17}, "O1": {"Vzz_1e21_V_per_m2": -5.88, "asymmetry": 0.72, "isotope": "17O", "quadrupole_coupling_size_MHz": 3.64, "highest_NQR_line_MHz": 1.01}, "O2": {"Vzz_1e21_V_per_m2": -5.96, "asymmetry": 0.73, "isotope": "17O", "quadrupole_coupling_size_MHz": 3.69, "highest_NQR_line_MHz": 1.02}}}, "structure": {"cell": {"a": 5.428, "b": 9.397, "c": 5.691, "beta": 108.52}, "sites": [["Na", "2a", 0, 0, 0], ["Na", "4g", 0, 0.3427, 0], ["Li", "2d", 0, 0.5, 0.5], ["Sn", "4h", 0, 0.1673, 0.5], ["O", "4i", 0.2165, 0, 0.7092], ["O", "8j", 0.2477, 0.323, 0.7105]], "relaxed_in": "r²SCAN", "starting_structure": "a calculated one, made by putting other elements into a structure from the Materials Project or the Crystallography Open Database and relaxing it with the learned potential PET-OMat"}, "ground_state": {"method": "r²SCAN", "program": "dft", "energy_above_hull_meV_per_atom": 0, "magnetic_order": "none"}, "run_times": {"this_property": ["r²SCAN single point with electric field gradients (12 atoms, 256 k-points): 15 s on 4 vCPUs (Intel Xeon)."]}}